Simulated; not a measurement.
{"formula": "Sc5In2Si", "space_group": "I4/mcm", "property": "relaxed structure and formation energy", "method": {"name": "r²SCAN", "program": "dft", "known_error": "On alloys and other crystals with few anions or none in our tests, it missed measured formation enthalpies by 0.05 eV per atom and volumes by 1.5% on average. Its competing phases and elements may have used any of our builds. Put on one zero, their energies agreed within 0.13 meV per atom in nine of ten, but about one magnetic run in fifty ended in another state."}, "notes": ["A learned potential took the relaxation's first steps, and DFT finished it. No distortion of lower symmetry was looked for, except any that an order of spins or orbitals brings, so the crystal may be unstable against one.", "The hull is built from a list of measured and predicted phases of these elements, in the same method. Most of those were relaxed by a learned potential and then loosely by DFT, which in a few left the potential's cell as it was.", "In our tests the cohesive energies of 22 transition metals missed by 0.4 eV per atom on average, and a compound carries its elements' errors in proportion.", "The states at the Fermi level are averaged over about 0.1 eV.", "A label such as Sc1 counts that element's sites, in the structure's order.", "The formation energy is relative to hcp Sc (ferromagnetic in r²SCAN, unlike the real metal; the moments lower that metal by about 40 meV per Sc atom), tetragonal In and diamond Si.", "Our list of phases has no other structure of this formula, so none was compared."], "caution": "Some of these results are doubtful; see the notes after them.", "values": {"formation_energy_eV_per_atom": -0.572, "energy_above_hull_meV_per_atom": 29, "cohesive_energy_eV_per_atom": 4.27, "band_gap_eV": 0.0, "states_at_fermi_level_per_eV_per_atom": 0.86, "unenhanced_sommerfeld_coefficient_mJ_per_K2_per_mol_of_atoms": 2.03, "density_g_per_cm3": 4.6, "volume_Å3_per_atom": 21.76, "magnetic_order": "ferromagnetic", "kind_of_order_is_decided_in_this_method": false, "net_moment_μB_per_formula_unit": 0.62, "dimensions_of_bonding": 3, "is_polar": false, "nearest_neighbours_Å": {"Sc–Sc": 2.74, "Si–Si": 2.74, "Sc–Si": 2.86, "Sc–In": 2.95}, "neighbours": {"Sc1": "10 Sc (2 at 2.74 and 8 at 3.66 Å) and 4 In at 2.95 Å", "Sc2": "2 Si at 2.86 Å, 4 In (1 at 2.97, 1 at 3.07 and 2 at 3.24 Å) and 9 Sc at 3.24 to 3.66 Å", "In": "10 Sc at 2.95 to 3.24 Å", "Si": "2 Si at 2.74 Å and 8 Sc at 2.86 Å"}, "shortest_distances_of_other_pairs_Å": {"In–In": 3.88}, "lowest_mixture_of_other_formulas": [{"formula": "Sc2In", "space_group": "P6_3/mmc", "share_of_atoms": 0.5, "formation_energy_eV_per_atom": -0.477, "structure_is_from": "the Materials Project"}, {"formula": "Sc5Si3", "space_group": "P6_3/mcm", "share_of_atoms": 0.333, "formation_energy_eV_per_atom": -0.81, "structure_is_from": "the Materials Project"}, {"formula": "ScIn", "space_group": "P4/mmm", "share_of_atoms": 0.167, "formation_energy_eV_per_atom": -0.556, "structure_is_from": "the Materials Project"}], "energy_above_that_mixture_meV_per_atom": 29}, "structure": {"cell": {"a": 11.277, "c": 5.476}, "sites": [["Sc", "4b", 0, 0.5, 0.25], ["Sc", "16k", 0.0765, 0.2089, 0], ["In", "8h", 0.1639, 0.6639, 0], ["Si", "4a", 0, 0, 0.25]], "relaxed_in": "r²SCAN", "before_relaxation": {"source": "a calculated one, made by putting other elements into a structure from the Materials Project or the Crystallography Open Database and relaxing it with the learned potential PET-OMat", "space_group": "I4/mcm", "cell": {"a": 11.328, "c": 5.505}, "sites": [["Sc", "4b", 0, 0.5, 0.25], ["Sc", "16k", 0.0762, 0.2069, 0], ["In", "8h", 0.1637, 0.6637, 0], ["Si", "4a", 0, 0, 0.25]]}}, "notes_on_the_results": {"notes": ["The magnetic order is undecided, since the lowest states are too close to rank with confidence. DFT often gives a metal weak moments that the real one lacks, so this one's may not be real."]}, "run_times": {"relaxation_and_ground_state": ["The learned potential PET-MAD, first guess at the structure, which DFT may not use (16 atoms): 12 s on 4 vCPUs (AMD EPYC).", "r²SCAN single point, 4 runs (16 atoms): from 12 s (160 k-points, light settings) to 38 s (24 k-points, spin-polarised) on 4 vCPUs (AMD EPYC), summing to 82 s.", "r²SCAN single point, 22 runs: from 11 s (16 atoms, 320 k-points) to 3.2 min (32 atoms, 96 k-points, spin-polarised, light settings) on 16 vCPUs, summing to 20 min.", "r²SCAN relaxation, 2 runs (16 atoms, 5 steps): 13 s (160 k-points) and 58 s (320 k-points, spin-polarised) on 16 vCPUs (AMD EPYC).", "r²SCAN single point with band energies (16 atoms, 320 k-points, bands at 82 k-points, spin-polarised): 49 s on 16 vCPUs (AMD EPYC).", "Together these used 6.0 vCPU-hours."]}}